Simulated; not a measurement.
{"formula": "BaSrRu2Ge2", "space_group": "P4mm", "property": "band gap", "method": {"name": "HSE06, without phonons or spin–orbit coupling", "program": "dft", "known_error": "In our tests HSE06 closed several narrow gaps, of up to 0.3 eV, and an optical one of 0.75 eV. A zero can also be false where the real crystal has a lower symmetry."}, "values": {"band_gap_eV": 0.0}, "structure": {"cell": {"a": 4.404, "c": 7.751}, "sites": [["Ba", "1a", 0, 0, 0], ["Sr", "1b", 0.5, 0.5, 0.394], ["Ru", "2c", 0.5, 0, 0.6826], ["Ge", "1a", 0, 0, 0.5362], ["Ge", "1b", 0.5, 0.5, 0.8321]], "relaxed_in": "r²SCAN", "starting_structure": "a calculated one from the Open Quantum Materials Database"}, "ground_state": {"method": "r²SCAN", "program": "dft", "energy_above_hull_meV_per_atom": 10, "band_gap_eV": 0.0, "magnetic_order": "none"}, "run_times": {"this_property": ["HSE06 single point with band energies (6 atoms, 108 k-points, bands at 5 k-points): 24 s on 16 vCPUs (AMD EPYC)."]}}